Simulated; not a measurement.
{"formula": "RhPtCuIn", "space_group": "F-43m", "property": "relaxed structure and formation energy", "method": {"name": "r²SCAN", "program": "our DFT code", "known_error": "On alloys and other crystals with few anions or none in our tests, it missed measured formation enthalpies by 0.05 eV per atom and volumes by 1.5% on average. Its competing phases and elements may have used any of our builds. Put on one zero, their energies agreed within 0.13 meV per atom in nine of ten, but about one magnetic run in fifty ended in another state."}, "notes": ["A learned potential took the relaxation's first steps, and DFT finished it. No distortion of lower symmetry was looked for, except any that an order of spins or orbitals brings, so the crystal may be unstable against one.", "The values with spin–orbit coupling rest on a further run, with no atom moved. All the others leave it out. In our tests on six compounds, our DFT code and VASP differed by 0.01 eV per atom on average in the coupling's effect on the formation energy.", "The hull is built from a list of measured and predicted phases of these elements, in the same method. Most of those were relaxed by a learned potential and then loosely by DFT, which in a few left the potential's cell as it was.", "In our tests the cohesive energies of 22 transition metals missed by 0.4 eV per atom on average, and a compound carries its elements' errors in proportion.", "The states at the Fermi level are averaged over about 0.1 eV.", "The formation energy is relative to fcc Rh, fcc Pt, fcc Cu and tetragonal In.", "Our list of phases has no other structure of this formula, so none was compared."], "structure": {"cell": {"a": 6.215}, "sites": [["Rh", "4a", 0, 0, 0], ["Pt", "4b", 0.5, 0.5, 0.5], ["Cu", "4c", 0.25, 0.25, 0.25], ["In", "4d", 0.75, 0.75, 0.75]], "relaxed_in": "r²SCAN", "before_relaxation": {"source": "a calculated one from the Alexandria database", "space_group": "F-43m", "cell": {"a": 6.287}, "sites": [["Rh", "4a", 0, 0, 0], ["Pt", "4b", 0.5, 0.5, 0.5], ["Cu", "4c", 0.25, 0.25, 0.25], ["In", "4d", 0.75, 0.75, 0.75]]}}, "values": {"formation_energy_eV_per_atom": -0.341, "energy_above_hull_meV_per_atom": 25, "cohesive_energy_eV_per_atom": 4.69, "band_gap_eV": 0.0, "states_at_fermi_level_per_eV_per_atom": 0.25, "unenhanced_sommerfeld_coefficient_mJ_per_K2_per_mol_of_atoms": 0.59, "density_g_per_cm3": 13.18, "volume_Å3_per_atom": 15.01, "magnetic_order": "none", "formation_energy_with_spin_orbit_eV_per_atom": -0.325, "band_gap_with_spin_orbit_eV": 0.0, "states_at_fermi_level_with_spin_orbit_per_eV_per_atom": 0.25, "dimensions_of_bonding": 3, "is_polar": false, "nearest_neighbours_Å": {"Pt–Cu": 2.69, "Rh–Cu": 2.69, "Rh–In": 2.69}, "neighbours": {"Rh": "4 Cu at 2.69 Å, 4 In at 2.69 Å and 6 Pt at 3.11 Å", "Pt": "4 Cu at 2.69 Å, 4 In at 2.69 Å and 6 Rh at 3.11 Å", "Cu": "4 Rh at 2.69 Å, 4 Pt at 2.69 Å and 6 In at 3.11 Å", "In": "4 Rh at 2.69 Å, 4 Pt at 2.69 Å and 6 Cu at 3.11 Å"}, "lowest_mixture_of_other_formulas": [{"formula": "Pt2CuIn", "space_group": "I4/mmm", "share_of_atoms": 0.423, "formation_energy_eV_per_atom": -0.44, "structure_is_from": "OQMD"}, {"formula": "Rh6CuIn5", "space_group": "Cmmm", "share_of_atoms": 0.346, "formation_energy_eV_per_atom": -0.448, "structure_is_from": "Alexandria"}, {"formula": "PtCu3", "space_group": "P4/mmm", "share_of_atoms": 0.154, "formation_energy_eV_per_atom": -0.16, "structure_is_by_analogy": true}, {"formula": "Rh", "share_of_atoms": 0.077}], "energy_above_that_mixture_meV_per_atom": 25}, "notes_on_the_results": {"notes": ["No lower state came from starting with parallel spins."]}, "run_times": {"relaxation_and_ground_state": ["The learned potential PET-MAD, first guess at the structure, which DFT may not use (4 atoms): 16 s on 4 vCPUs (AMD EPYC).", "Our DFT code, r²SCAN single point, 4 runs (4 atoms): from 6 s (6×6×6 k-mesh, spin-polarised) to 8 s (8×8×8 k-mesh, spin-polarised, light settings) on 4 vCPUs (AMD EPYC), summing to 28 s.", "Our DFT code, r²SCAN relaxation, 2 runs (4 atoms, 4 steps): 8 s (9×9×9 k-mesh) and 21 s (15×15×15 k-mesh) on 4 vCPUs (AMD EPYC).", "Our DFT code, r²SCAN single point with band energies (4 atoms, 9×9×9 k-mesh, bands at 132 k-points): 10 s on 4 vCPUs (AMD EPYC).", "Our DFT code, r²SCAN single point with density of states (4 atoms, 13×13×13 k-mesh): 13 s on 4 vCPUs (AMD EPYC).", "Our DFT code, r²SCAN+SOC single point with density of states (4 atoms, 13×13×13 k-mesh): 10 s on 16 vCPUs (AMD EPYC).", "Together these used 9.1 vCPU-minutes."]}}